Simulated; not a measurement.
{"formula": "BaPt(AsO4)2", "space_group": "C2/m", "property": "phonon spectrum", "method": {"name": "harmonic phonons by finite displacements in r²SCAN", "program": "The DFT code for the forces and phonopy 4.13 for the interpolation, with our own scripts for the force constants and sums", "known_error": "In our tests of r²SCAN on insulators without moments, the highest optical frequency at Γ, without any longitudinal shift, was typically 1.3% from the measured one (91 crystals) and the entropy at 298 K 1.2% (62), with nine in ten within about 6 and 4%, but one soft polar mode was 30% too low."}, "notes": ["The force constants are from frozen waves at 6 distinct wavevectors, on a superlattice that is at least 9 Å across.", "The LO–TO splitting is from Born charges and ε∞ found by perturbation theory with r²SCAN.", "The sums over the modes are given whether or not the crystal survives to each temperature, and leave out anharmonicity and thermal expansion.", "An instability between the calculated wavevectors could be missed, as could a weak one to a uniform strain.", "The Debye temperature is that of a Debye spectrum with the same mean frequency, and can lie far from the usual one, which rests on the sound waves.", "The dispersion's lines are in the reciprocal axes of the conventional cell, and run from Γ up to the wave that doubles the primitive cell. A point with * is interpolated, which is least sure for the lowest branches, and can make a real mode imaginary. At ζ = 0 the longitudinal modes have their shift for that direction. On a superlattice under 10 Å across, a low mode with * can be off by half or more, as one was in our test of HfVGe. Here the interpolation may well make the lowest modes too soft.", "Wavevectors q are in the reciprocal axes of the conventional cell.", "The values leave out spin–orbit coupling.", "The remaining notes are on the crystal's structure and ground state.", "In our tests on compounds of Rh, Ir, Pd, Pt or Au with oxygen or a halogen, the gap in r²SCAN was typically 30 to 50% narrower than HSE06's, which may itself be too wide."], "caution": "Some of these results are doubtful; see the notes after them.", "values": {"has_imaginary_modes": null, "highest_frequency_cm-1": 919, "optical_frequencies_at_gamma_cm-1": [57, 65, 112, 131, 136, 163, 168, 176, 182, 206, 246, 281, 285, 304, 310, 325, 332, 336, 372, 453, 478, 500, 505, 560, 588, 723, 760, 797, 817, 826, 850, 860, 913], "frequencies_at_zone_boundary_cm-1": {"q = (1, 0, 1/2)": [6, 81, 84, 103, 104, 123, 131, 142, 144, 167, 177, 181, 185, 212, 266, 269, 295, 296, 316, 334, 359, 397, 476, 483, 510, 518, 536, 605, 724, 765, 800, 816, 833, 867, 868, 898], "q = (0, 0, 1/2)": [19, 39, 45, 53, 76, 102, 106, 146, 163, 175, 185, 196, 207, 251, 280, 284, 286, 320, 326, 331, 344, 371, 453, 475, 503, 508, 559, 609, 724, 768, 797, 824, 827, 851, 903, 914], "q = (1/2, 1/2, 0)": [34, 57, 81, 92, 111, 123, 140, 144, 162, 185, 208, 219, 225, 247, 261, 277, 285, 296, 298, 339, 351, 352, 460, 501, 504, 535, 538, 580, 733, 757, 811, 820, 838, 860, 869, 899], "q = (1, 0, 0)": [49, 62, 87, 99, 117, 120, 132, 137, 140, 174, 178, 179, 181, 212, 267, 269, 300, 302, 312, 336, 356, 398, 479, 484, 507, 514, 547, 597, 724, 765, 800, 813, 833, 861, 873, 899], "q = (1/2, 1/2, 1/2)": [55, 66, 70, 93, 99, 130, 141, 142, 162, 180, 208, 220, 224, 249, 258, 287, 291, 294, 297, 341, 343, 355, 458, 487, 505, 539, 547, 578, 735, 756, 813, 816, 836, 850, 875, 901]}, "dispersion_cm-1": {"(ζ, 0, 0)": {"ζ = 0": [0, 0, 0, 57, 75, 112, 131, 136, 163, 168, 176, 193, 206, 251, 281, 285, 304, 316, 325, 332, 353, 372, 453, 478, 499, 522, 560, 590, 723, 795, 797, 826, 850, 860, 873, 913], "ζ = 1/2*": [48, 49, 68, 70, 89, 111, 123, 137, 158, 174, 177, 184, 199, 226, 269, 283, 287, 307, 330, 341, 351, 385, 470, 478, 505, 505, 569, 587, 724, 778, 798, 819, 833, 863, 876, 913], "ζ = 1": [49, 62, 87, 99, 117, 120, 132, 137, 140, 174, 178, 179, 181, 212, 267, 269, 300, 302, 312, 336, 356, 398, 479, 484, 507, 514, 547, 597, 724, 765, 800, 813, 833, 861, 873, 899]}, "(0, ζ, 0)": {"ζ = 0": [0, 0, 0, 65, 80, 112, 131, 136, 167, 168, 176, 182, 206, 246, 285, 289, 304, 310, 332, 336, 371, 372, 453, 478, 500, 505, 560, 588, 760, 797, 817, 826, 834, 850, 860, 913], "ζ = 1/2*": [24, 67, 77, 93, 111, 121, 142, 150, 166, 181, 208, 215, 223, 253, 255, 278, 285, 295, 300, 332, 354, 355, 472, 489, 499, 535, 559, 566, 734, 769, 796, 815, 852, 861, 863, 900], "ζ = 1": [49, 62, 87, 99, 117, 120, 132, 137, 140, 174, 178, 179, 181, 212, 267, 269, 300, 302, 312, 336, 356, 398, 479, 484, 507, 514, 547, 597, 724, 765, 800, 813, 833, 861, 873, 899]}, "(0, 0, ζ)": {"ζ = 0": [0, 0, 0, 57, 65, 112, 131, 163, 163, 168, 176, 182, 206, 247, 281, 285, 304, 311, 325, 332, 343, 372, 453, 478, 499, 508, 560, 608, 723, 767, 797, 826, 827, 850, 903, 913], "ζ = 1/4*": [23, 24, 46, 47, 61, 109, 120, 154, 163, 172, 180, 191, 206, 248, 281, 284, 294, 317, 325, 332, 343, 372, 453, 477, 501, 508, 559, 609, 723, 767, 797, 825, 828, 851, 903, 913], "ζ = 1/2": [19, 39, 45, 53, 76, 102, 106, 146, 163, 175, 185, 196, 207, 251, 280, 284, 286, 320, 326, 331, 344, 371, 453, 475, 503, 508, 559, 609, 724, 768, 797, 824, 827, 851, 903, 914]}}, "density_of_states": {"bin_width_cm-1": 50, "percent_of_modes": [3, 9, 10, 10, 7, 10, 8, 4, 0, 7, 5, 5, 0, 0, 3, 4, 7, 6, 2]}, "mean_frequency_cm-1": 393, "mean_frequency_by_element_cm-1": {"Ba": 84, "Pt": 202, "As": 325, "O": 472}, "debye_temperature_of_the_mean_frequency_K": 753, "widest_gap_cm-1": 113, "branch_groups": [{"branches": 22, "range_cm-1": [0, 398], "kinetic_energy_percent": {"O": 53, "As": 21, "Ba": 14, "Pt": 12}}, {"branches": 6, "range_cm-1": [452, 610], "kinetic_energy_percent": {"O": 87}}, {"branches": 8, "range_cm-1": [723, 919], "kinetic_energy_percent": {"O": 88, "As": 11}}], "zero_point_energy_meV_per_atom": 73.0, "vibrational_free_energy_meV_per_atom": {"50 K": 73, "100 K": 70, "200 K": 60, "298 K": 42, "600 K": -48, "1000 K": -220}, "vibrational_entropy_J_per_K_mol_atoms": {"50 K": 2.2, "100 K": 6.3, "200 K": 14.2, "298 K": 20.8, "600 K": 35.2, "1000 K": 47.1}, "isochoric_heat_capacity_J_per_K_mol_atoms": {"50 K": 3.8, "100 K": 8.4, "200 K": 14.5, "298 K": 18.1, "600 K": 22.6, "1000 K": 24.0}, "isochoric_specific_heat_at_298_K_J_per_g_K": 0.356, "mean_on_site_force_constant_N_per_m": {"Ba": 75, "Pt": 717, "As": 737, "O": 274}, "rms_displacement_along_one_axis_at_298_K_Å": null, "rms_displacement_along_one_axis_at_0_K_Å": null, "rms_displacement_by_axis_at_298_K_Å": null}, "structure": {"cell": {"a": 8.154, "b": 5.436, "c": 7.888, "beta": 95.17}, "sites": [["Ba", "2a", 0, 0, 0], ["Pt", "2c", 0, 0, 0.5], ["As", "4i", 0.3732, 0, 0.6948], ["O", "4i", 0.2443, 0, 0.5148], ["O", "4i", 0.312, 0, 0.8899], ["O", "8j", 0.0001, 0.2466, 0.3108]], "relaxed_in": "r²SCAN", "starting_structure": "a calculated one, made by putting other elements into a structure from the Materials Project or the Crystallography Open Database and relaxing it with the learned potential PET-OMat"}, "ground_state": {"method": "r²SCAN", "program": "dft", "energy_above_hull_meV_per_atom": 21, "magnetic_order": "none"}, "notes_on_the_results": {"notes": ["No mode is imaginary at the wavevectors that were calculated. Between them the interpolation dips to 13i cm⁻¹ in a few modes, which is probably its own error. Calculated directly at q = (1/2, 0, −1/2), where it gave 11i, the lowest mode is 18 cm⁻¹.", "The mode of 6 cm⁻¹ at q = (1, 0, 1/2) is within the calculation's noise of zero, and so might be imaginary.", "The optical frequencies at Γ are without the shift of the longitudinal modes, which takes none above the highest.", "The zone's boundary is listed only where a wave doubles the cell. The softest mode there has 77% of its kinetic energy on Ba and 22% on O, and moves the atoms mostly along b. Ba moves furthest.", "The displacements are unsettled and may be far off, and the sums at 50 to 200 K are less sure than the rest, since they rest on the longest waves, which the interpolation makes too soft."]}, "run_times": {"this_property": ["r²SCAN single point, 28 runs (12 atoms): from 18 s (128 k-points) to 36 s (144 k-points) on 4 vCPUs (AMD EPYC), summing to 11 min.", "r²SCAN single point, 85 runs: from 10 s (24 atoms, 64 k-points) to 35 s (48 atoms, 36 k-points) on 16 vCPUs (AMD EPYC), summing to 26 min.", "r²SCAN DFPT permittivity and Born charges with their ground state (12 atoms, 96 k-points, further k-points of its own for the field's response): 12 s on 16 vCPUs (AMD EPYC).", "phonopy, phonon spectrum and thermal properties from given force constants (12 atoms): 4 s on 4 vCPUs (AMD EPYC).", "phonopy, phonon density of states from given force constants (12 atoms): 2 s on 4 vCPUs (AMD EPYC).", "phonopy, phonon dispersion from given force constants (12 atoms): 2 s on 4 vCPUs (AMD EPYC).", "Together these used 7.7 vCPU-hours."]}}